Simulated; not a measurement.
{"formula": "Cu2Al2TeS3", "space_group": "C2", "property": "point defect", "of": {"defect": "V on Cu's site"}, "method": {"name": "r²SCAN supercell at one k-point, searched from several starting structures in PBEsol, corrected for its size, and set against HSE06's band edges", "program": "VASP 6.6.1, with our DFT code for the band edges and the permittivity, and pydefect 0.10.1 for the correction", "known_error": "Twenty-nine levels of Ti to Cu, nearly all in tetrahedral semiconductors, were 0.2 eV from measured ones on average, but both in gaps of over 3.5 eV were 0.8 too high; formation energies were 0.5 eV off for Schottky and Frenkel pairs, nearly all in halides, and a like calculation of neutral oxygen vacancies was 0.8 eV off."}, "notes": ["Charges from +4 to −2 were calculated, in a supercell of 48 atoms whose images lie 10.2 Å apart. There, at one mean-value k-point, away from Γ, VASP relaxed 41 defect structures with PBEsol, and then, with r²SCAN, the best at each charge that the defect held. A relaxation stops, often at its first step in the second functional, once it is predicted to gain under 4 meV more in the first or 8 meV in the second, and that gain is counted. One that runs out of steps may have up to 50 meV left. The size correction (after Kumagai and Oba) uses a static permittivity of 8.5 to 9.1 by axis.", "The remaining notes are on the crystal's structure and ground state.", "r²SCAN puts Cu's and Ag's filled d levels too high, so such a compound's gap is typically 0.6 to 1.1 eV too narrow, and can close."], "caution": "Some of these results are doubtful; see the notes after them.", "values": {"host_band_gap_eV": 2.38, "stable_charges": [2, 1, 0, -1], "transition_levels": [{"charges": "+2/+1", "above_valence_band_eV": 0.22, "below_conduction_band_eV": 2.16}, {"charges": "+1/0", "above_valence_band_eV": 1.69, "below_conduction_band_eV": 0.69}, {"charges": "0/-1", "above_valence_band_eV": 2.14, "below_conduction_band_eV": 0.24}], "formation_energy_with_fermi_level_at_valence_band_top_eV": {"+2": -0.11, "+1": 0.11, "0": 1.79, "-1": 3.94, "-2": 6.71}, "formation_energy_with_fermi_level_in_mid_gap_eV": 1.3, "growth_for_these_energies": {"favours_the_defect": "most", "chemical_potentials_from_elements_at_0_K_eV": {"V": -1.17, "Cu": 0.0}, "in_equilibrium_with": ["the phases into which the crystal would decompose, in its place", "elemental Cu", "solid CuAlS₂ from the Materials Project", "solid VS from the Materials Project", "solid CuAl₅S₈ from the Materials Project"]}, "unpaired_electrons": {"+2": 2, "+1": 3, "0": 4, "-1": 3}, "capture_of_a_carrier": {"charge_before": 0, "captures": "hole", "zero_phonon_line_eV": 1.69, "relaxation_energy_eV": 0.54, "mean_phonon_energy_meV": 26, "huang_rhys_factor": 21.2, "classical_barrier_to_nonradiative_capture_eV": 0.61, "emission_peak_if_radiative_eV": 1.15, "emission_width_at_300_K_eV": 0.41}}, "structure": {"cell": {"a": 12.073, "b": 5.477, "c": 5.485, "beta": 116.09}, "sites": [["Cu", "4c", 0.1373, 0, 0.8612], ["Al", "4c", 0.1321, 0.5441, 0.4006], ["Te", "2a", 0, 0.2658, 0], ["S", "2b", 0, 0.7727, 0.5], ["S", "4c", 0.25, 0.2785, 0.7402]], "relaxed_in": "r²SCAN", "starting_structure": "a calculated one from the Open Quantum Materials Database"}, "ground_state": {"method": "r²SCAN", "program": "our DFT code", "energy_above_hull_meV_per_atom": 46, "magnetic_order": "none"}, "notes_on_the_results": {"notes": ["Aligned by the mean electrostatic potential, HSE06's valence-band top lies 0.73 eV below r²SCAN's, and its conduction-band bottom 0.03 eV above r²SCAN's, whose gap is 1.63 eV with the supercell's settings. These values leave out spin–orbit coupling, which hardly changes the ground state's gap. Unless it is said below, a deep level stays put while those edges move, so its depth changes by that edge's shift.", "At a charge of +2, with two unpaired electrons and 84% of the atoms' spin on one V, it has 3 S at 2.37 Å and 1 Te at 2.65 Å, where Cu had 3 S at 2.31 to 2.34 Å and 1 Te at 2.56 Å. At a charge of +1, with three unpaired electrons and 94% of the atoms' spin on one V, it has 3 S at 2.41 to 2.48 Å and 1 Te at 2.76 Å, where Cu had 3 S at 2.31 to 2.34 Å and 1 Te at 2.56 Å, and lies 0.3 Å off the site. At a charge of 0, with four unpaired electrons and 91% of the atoms' spin on one V, it has 3 S at 2.43 to 2.48 Å and 1 Te at 2.87 Å, where Cu had 3 S at 2.31 to 2.34 Å and 1 Te at 2.56 Å, and lies 0.4 Å off the site. At a charge of −1, with three unpaired electrons and 93% of the atoms' spin on one V, it has 3 S at 2.43 to 2.53 Å, 2 Al at 2.74 to 2.92 Å and 1 Te at 2.87 Å, where Cu had 3 S at 2.31 to 2.34 Å and 1 Te at 2.56 Å, and lies 0.4 Å off the site.", "These energies put the crystal 46 meV per atom above its competing phases of other formulas, so it is taken as level with them, which narrows the chemical potentials' range or fixes them.", "At a charge of 0 the defect can capture a hole from the valence-band top, which frees 1.69 eV. The atoms then move, by 4.0 amu^½ Å in mass-weighted distance, and give 0.54 eV to phonons, so the emission peaks at 1.15 eV. Of that relaxation, 0.07 eV is the correction for the cell's size, mostly for the ions' polarisation beyond it. The motion and its forces are only those within the cell. By the forces that set off that motion, the phonons' mean energy is 26 meV, and so the Huang–Rhys factor is 21. That makes the band 0.28 eV wide at half its height in the cold, and 0.41 eV at 300 K. The two states' parabolas cross 0.61 eV up, which is the classical barrier to capture without light. Any error in HSE06's gap passes into these energies. Stiff modes rule the phonons' mean energy, so the Huang–Rhys factor is a lower bound. This isn't the light of a transition within V's own d or f shells, which wasn't calculated. In our tests in GaN, this method's emission peaks were 0.15 to 0.9 eV too low.", "Where V has a partly filled d or f shell, its levels are less sure, since r²SCAN misplaces such a shell. That near the valence-band top, and at so high a charge, (+2/+1) may not lie in the gap at all, given the error of the correction for the cell's size.", "With the Fermi level at the valence-band top, the formation energy is 1.64 eV at a charge of +4. By these runs that charge is never stable, and in a larger cell the defect may not keep it.", "With the Fermi level less than 0.06 eV above the valence-band top its energy is below zero, so it would form until it had pushed the Fermi level back.", "The level (+2/+1) lies inside r²SCAN's own valence band, and would leave the gap if it moved with that edge to HSE06's. Only the nearest neighbours are listed, so longer bonds may be left out."]}, "run_times": {"this_property": ["Our DFT code, r²SCAN single point (8 atoms, 60 k-points): 9 s on 4 vCPUs (AMD EPYC).", "Our DFT code, HSE06 single point with band energies (8 atoms, 60 k-points, bands at 4 k-points): 75 s on 16 vCPUs (AMD EPYC).", "Our DFT code, r²SCAN single point with band energies (8 atoms, 128 k-points, bands at 4 k-points): 7 s on 4 vCPUs (AMD EPYC).", "Our DFT code, r²SCAN DFPT Γ-point phonons, permittivity and Born charges with their ground state (8 atoms, 96 k-points, further k-points of its own for the field's response): 49 s on 16 vCPUs (AMD EPYC).", "pydefect, finite-size charge corrections, 42 runs: 2 to 3 s each on 4 vCPUs (AMD EPYC), summing to 94 s.", "Its runs, timed or not, include those on the perfect crystal, and any on an element, but not those behind its hull of competing phases."]}}